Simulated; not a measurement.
{"formula": "Y3VO5(OH)3", "space_group": "P2_1/m", "property": "lattice thermal conductivity", "of": {"temperature_K": 600}, "method": {"name": "the phonons' Boltzmann equation with three-phonon, four-phonon and isotope scattering but none by spins, and wave-like tunnelling between branches, on forces from r²SCAN+U", "program": "The DFT code, phono3py 4.13 and FourPhonon 1.3, with our own scripts for the force constants", "known_error": "In our tests near 300 K, some in PBEsol, crystals that were too anharmonic for this method or had imaginary modes came out at 0.3 to 4 times the measured value."}, "notes": ["The crystal is taken as perfectly ordered, and any mixing of its elements on one kind of site, as in a solid solution, would usually lower the conductivity, and greatly if their masses differ widely.", "The forces are those of the ferromagnetic state that was calculated, at 0 K. Heat that the spins carry is left out, and so is their scattering of phonons. That scattering would lower the lattice's part, above all where the spins are disordered. In our test at 300 K, MnF₂, MnO and MnTe, and NiO and Fe₂O₃ with a U, came out at 0.7 to 1.4 times their measured conductivities, but Cr₂O₃ at 3.4 times.", "An element's sites are numbered in the order in which the structure lists them.", "Wavevectors q are in the reciprocal axes of the conventional cell.", "The remaining notes are on the crystal's structure and ground state.", "r²SCAN+U can choose the wrong magnetic order, or give one to a crystal that really has none.", "A U can give moments to a compound with one d electron that really has none, as it does the metal SrVO₃, and VO₂, whose ions really pair."], "caution": "Some of these results are doubtful; see the notes after them.", "values": {"conductivity_W_per_m_K": null}, "structure": {"cell": {"a": 5.538, "b": 10.292, "c": 5.908, "beta": 105.21}, "sites": [["Y", "2e", 0.229, 0.25, 0.2035], ["Y", "4f", 0.3145, 0.0394, 0.6949], ["V", "2e", 0.8125, 0.25, 0.5399], ["O", "2e", 0.4309, 0.25, 0.894], ["O", "2e", 0.9309, 0.25, 0.8361], ["O", "4f", 0.004, 0.6251, 0.5971], ["O", "4f", 0.2715, 0.02, 0.0639], ["O", "4f", 0.4589, 0.6303, 0.5395], ["H", "2e", 0.6104, 0.25, 0.9139], ["H", "4f", 0.1569, 0.5451, 0.0907]], "relaxed_in": "r²SCAN+U (U = 1 eV on V)", "starting_structure": "a calculated one from the Materials Project"}, "ground_state": {"method": "r²SCAN+U", "program": "dft", "energy_above_hull_meV_per_atom": 0, "magnetic_order": "ferromagnetic", "kind_of_order_is_decided_in_this_method": false}, "notes_on_the_results": {"notes": ["The conductivity isn't settled, since the calculation gives its phonons a mean width of 27.4% of their frequencies, counting none as over 100%, which is too wide for the method, whose limit is 8%. That width may be the method's error, since the crystal has stiff bonds, with phonons up to 3761 cm⁻¹, and where such bonds swing, as in a molecular ion, this method can overstate four-phonon scattering. Without four-phonon scattering, whose calculated rates are unsure once they are so high, the mean width would be 4.8%. The fitted force constants give no imaginary phonon.", "The solution itself came to 1.88 W/(m K), as a mean over directions. That and the figures below may be far off, and count as no values. In our tests, crystals that were too anharmonic mostly came out at 0.4 to 0.9 times their measured conductivities, but CuI at 4 times. The force constants were fitted to the forces in 70 randomly displaced supercells, with Born charges found by perturbation theory with PBEsol+U, on the crystal as relaxed in that, with a U of 2.4 eV on V.", "By direction, the solution came to 2.31 W/(m K) along a, 1.61 along b and 1.78 along c, and its principal values are 1.61, 1.73 and 2.31. The lowest lies along b.", "The heat capacity is 3.26 MJ/(m³ K). In displacements as large as classical thermal motion's, the cubic forces are 23% of the harmonic ones. The strongest bonds set that figure, which says little of a loosely held atom. Over all the modes, most of which carry little heat, the phonons' widths are on average 27.4% of their frequencies, and would be 4.8% without four-phonon scattering. Four-phonon collisions make 37% of the scattering of those that carry the heat.", "Half of the heat is carried by phonons below 62 cm⁻¹, and nine tenths below 152, in a spectrum that reaches 3761 and whose widest gap runs from 900 to 3617. Half is carried by free paths of over 12 nm, in modes that hold 0.34% of the heat capacity. Half is carried by phonons that are faster than 3.4 km/s, and half by those that live longer than 3.1 ps. These medians follow whichever modes still carry the heat, so more scattering can raise them.", "By frequency, in steps of 50 cm⁻¹ from zero, the shares of the heat are 35, 47, 8, 4, 1 and 1%, with 4% above 300. By branch, counted from the lowest at each wavevector, the first 6 carry 19, 40, 18, 3, 6 and 1%, and the other 84 together 12%.", "These are the 8 modes with the largest shares of the heat on this mesh of 147 wavevectors, each with its number of equivalent wavevectors, its frequency, speed and lifetime, and their joint share: branch 2 at q = (1/7, 0, 0), ×2, 33 cm⁻¹, 3.6 km/s, 18 ps, 7.1%; branch 2 at q = (0, 0, 1/7), ×2, 31 cm⁻¹, 3.6 km/s, 16 ps, 5.7%; branch 3 at q = (0, 0, 1/7), ×2, 56 cm⁻¹, 6.4 km/s, 4.9 ps, 5.6%; branch 3 at q = (1/7, 0, 0), ×2, 63 cm⁻¹, 6.7 km/s, 4.1 ps, 5.5%; branch 2 at q = (1/7, 0, −1/7), ×2, 39 cm⁻¹, 3.7 km/s, 9.3 ps, 3.9%; branch 3 at q = (1/7, 0, −1/7), ×2, 73 cm⁻¹, 6.5 km/s, 3.1 ps, 3.8%; branch 2 at q = (0, 1/3, 0), ×2, 39 cm⁻¹, 3.5 km/s, 6.3 ps, 3.3%; branch 1 at q = (1/7, 0, 0), ×2, 29 cm⁻¹, 3.3 km/s, 9.3 ps, 3.0%. The modes nearest Γ also stand for the longer waves that the mesh misses, so their shares, and those of the lowest frequencies, depend on the mesh. The four-phonon rates are sampled at random, so the lifetime and share of a mode that is scattered mostly that way can be far off.", "It would be 42% higher without four-phonon scattering, the same with one isotope of each element, and the same by relaxation times, which treat every collision as resisting the flow. Tunnelling between modes gives 49% of it, or 0.93 W/(m K), which is left out of the shares of the heat above. Our own correction for the longest sound waves, which phono3py's mesh samples poorly, gives 11% of the conductivity. In grains of 100 nm, whose walls scatter every phonon, it is 1.72 W/(m K), or 91% as much. That includes 0.93 W/(m K) of tunnelling, which was calculated again with the walls' scattering added to the modes' widths. Of the heat in those grains, tunnelling aside, half is carried below 63 cm⁻¹ and nine tenths below 171, and the lowest three branches carry 73%. With tunnelling, the conductivity within such a grain is 2.07 W/(m K) along a, 1.55 along b and 1.59 along c. Tunnelling isn't calculated again for the mean values without four-phonon scattering and with one isotope of each element, but is held at 0.93 W/(m K).", "By the fitted force constants, the lowest optical mode at Γ is 81 cm⁻¹, with 69% of its kinetic energy on Y (66% on Y2) and 29% on O (13% on O2); and the lowest mode of the waves that double the cell, at q = (0, 1/2, 0), is 47 cm⁻¹, moving the atoms mostly along a, with 57% of its kinetic energy on Y (39% on Y2 and 18% on Y1), 30% on O and 11% on V. A mode can be low because its atoms are heavy, so these shares needn't show which atom is held most loosely.", "At 600 K its phonons are strongly damped. Heat then also shifts their frequencies, which is left out, and can change the value by a third or more. The widths and the four-phonon share may be too high, and the conductivity too low, since the crystal has stiff bonds, with phonons up to 3761 cm⁻¹, and where such bonds swing, as in a molecular ion, this method can overstate four-phonon scattering. Hydrogen's zero-point motion is large, and its effect on the force constants is left out. In our test, r²SCAN gave LiH 1.5 times its measured conductivity, and NaH 3 times a pressed pellet's.", "A separate calculation of its harmonic spectrum, by frozen waves, found no imaginary mode at its own wavevectors.", "The remaining notes are on the crystal's structure and ground state.", "The magnetic order is undecided, since the lowest states are too close to rank with confidence.", "The gap depends on the order: in r²SCAN+U and on the same k-points, another state, with opposed spins and no net moment, has a gap that is 0.07 eV wider."]}, "run_times": {"this_property": ["Drawing of randomly displaced supercells: 3 s on 4 vCPUs (Intel Xeon).", "r²SCAN+U single point, 74 runs (spin-polarised): from 18 s (90 atoms, 6 k-points) to 3.5 min (150 atoms, 12 k-points) on 16 vCPUs, summing to 90 min.", "PBEsol+U single point, 2 runs (30 atoms, 32 k-points, spin-polarised): 19 to 23 s each on 4 vCPUs (AMD EPYC).", "PBEsol+U single point (30 atoms, 126 k-points, spin-polarised): 18 s on 16 vCPUs (AMD EPYC).", "PBEsol+U search for the lowest filling of the orbitals (30 atoms, 12 k-points, spin-polarised, light settings): 34 s on 4 vCPUs (AMD EPYC).", "PBEsol+U relaxation (30 atoms, 32 k-points, spin-polarised, 6 steps): 23 s on 16 vCPUs (AMD EPYC).", "PBEsol+U single point with band energies, 3 runs (30 atoms, 126 k-points, spin-polarised): from 19 s (bands at 15 k-points) to 48 s (bands at 98 k-points) on 16 vCPUs (AMD EPYC), summing to 90 s.", "PBEsol+U DFPT permittivity and Born charges with their ground state (30 atoms, 48 k-points, further k-points of its own for the field's response, spin-polarised): 38 s on 16 vCPUs (AMD EPYC).", "phono3py and FourPhonon, phonon Boltzmann transport with three-phonon scattering and randomly sampled four-phonon processes, after a fit of force constants to given forces (30 atoms, 147 three-phonon q-points): 8.1 min on 16 vCPUs (AMD EPYC).", "Together these used 27 vCPU-hours."]}}